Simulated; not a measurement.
{"formula": "La5Sc4Au4", "space_group": "I4/m", "property": "orbital make-up of the electronic states", "method": {"name": "r²SCAN, with Löwdin's projections of the states", "program": "our DFT code", "known_error": "In our tests on 61 crystals, our DFT code and VASP agreed within 0.05 eV on a centre and 1 point on a share nine times in ten, but another choice of orbitals often changes a share by 10 to 60% of itself, and typically moves a centre by 0.1 eV, or by 0.3 for an early metal's d and 0.7 for a metal's p."}, "notes": ["Our DFT code projects the states on free atoms' orbitals, made orthogonal by Löwdin's method, and our own script averages over energy, so counts and shares are approximate.", "A shell's centre is the mean energy of the middle 80% of its filled states, over all its element's atoms, and its marks are the means around their 10% and 90% points. Its count includes its share of the bonds, so a formally empty shell has one too.", "Energies are from the Fermi level, and states are counted down to −12 eV, or −17 for La 5d and Sc 3d. A shell may have gaps between its marks, so its centre is a mean and needn't be a level. Weight in a distant band can pull a mark far out, and the centre too.", "Densities of states are of both spins, and are converged to about 5%, except beside narrow peaks and in dips. Those at the Fermi level are averaged over about 0.1 eV, so beside a steep edge they take in its tail.", "The rest of the states lies in shells that aren't named, such as most elements' outer s, or in no orbital, as between the atoms. Most metals' empty p shells aren't projected on, so their neighbours' counts and shares take in part of that weight.", "The d shells of La and Sc are wide enough to take in part of the neighbours' states, so their weight in the filled states and at the Fermi level can be too high.", "The f shell of La is empty in the free atom, so its count is mixed in from other states, and its weight in the filled states and at the Fermi level depends much on the projection.", "These states are calculated without spin–orbit coupling, which would split Au 5d."], "caution": "The crystal's structure or ground state is in some doubt; see the notes after the results.", "values": {"filled_shells": {"La 5d": {"electrons_per_atom": 2.4, "centre_eV": -1.44, "lower_mark_eV": -5.0, "upper_mark_eV": -0.2}, "La 4f": {"electrons_per_atom": 0.1, "centre_eV": -1.33, "lower_mark_eV": -5.0, "upper_mark_eV": -0.1}, "Sc 3d": {"electrons_per_atom": 1.8, "centre_eV": -1.25, "lower_mark_eV": -4.8, "upper_mark_eV": -0.2}, "Au 5d": {"electrons_per_atom": 9.5, "centre_eV": -5.08, "lower_mark_eV": -5.3, "upper_mark_eV": -4.8}}, "states_at_the_fermi_level_per_eV_per_atom": 0.86, "mean_states_per_eV_per_atom_in_ranges_from_the_fermi_level": {"−1.5 to 0 eV": 0.91, "−0.3 to 0 eV": 1.07, "0 to 0.3 eV": 0.97, "0 to 1.5 eV": 1.4}, "shares_at_the_fermi_level_percent": {"La 5d": 44, "Sc 3d": 32, "La 4f": 4, "Au 5d": 2, "the rest": 18}, "states_at_the_fermi_level_per_eV_per_atom_of_its_element": {"La 5d": 0.99, "La 4f": 0.095, "Sc 3d": 0.89, "Au 5d": 0.049}}, "structure": {"cell": {"a": 13.516, "c": 3.875}, "sites": [["La", "2a", 0, 0, 0], ["La", "8h", 0.2906, 0.3577, 0], ["Sc", "8h", 0.1167, 0.5742, 0], ["Au", "8h", 0.043, 0.2416, 0]], "relaxed_in": "r²SCAN", "starting_structure": "a calculated one from the Alexandria database"}, "ground_state": {"method": "r²SCAN", "program": "our DFT code", "energy_above_hull_meV_per_atom": 94, "magnetic_order": "antiferromagnetic", "kind_of_order_is_decided_in_this_method": false}, "notes_on_the_results": {"notes": ["Within 1.5 eV of the Fermi level the density of states, per eV and atom and averaged over about 0.1 eV, is highest (1.93) at +1.40 eV. Within 1.5 eV of the Fermi level it is lowest (0.51) at −1.45 eV.", "The remaining notes are on the crystal's structure and ground state.", "Started from a learned potential's guess instead, DFT relaxes the crystal into another form, with space group I4/m and 27.22 Å³ per atom, which is 17 meV per atom lower, and which the energy above the hull doesn't count.", "DFT often gives a metal weak moments that the real one lacks, so this one's may not be real."]}, "run_times": {"this_property": ["Our DFT code, r²SCAN single point with density of states, 2 runs (26 atoms, 81 k-points, 425-point k-mesh for the density of states, spin-polarised): 2.6 to 3.8 min each on 16 vCPUs (AMD EPYC)."]}}